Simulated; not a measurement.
{"material": "amorphous H₃₅C₂₇B₂₀N₁₈ at 2.820 g/cm³", "nominal_atomic_percent": {"B": 20.0, "C": 27.0, "H": 35.0, "N": 18.0}, "how_its_cells_were_made": "Learned potentials (NEPs) cooled 6 melts of about 133 atoms (starting temperature 4000 K) at 8.8 to 560 K/ps, at the stated density. Of several coolings of each, the amorphous one of lowest energy was annealed by the learned potential PET-MAD. The amorphous ones were 6 from NEP89. VASP, in r²SCAN+rVV10 without spin, then relaxed each glass's atoms at 0 K. Springs hindered gas molecules from forming while it was hot. The density is an input. So fast a quench leaves far more dangling bonds than a real film has, and the composition may really crystallise or unmix.", "cell": "Number 5 of 6. One cell's values scatter about the glass's.", "atoms_in_the_cell": {"B": 26, "C": 36, "H": 46, "N": 24}, "structure": {"method": "A learned potential's quench, last relaxed in r²SCAN+rVV10 by our DFT code.", "cubic_cell_side_angstrom": 8.642, "positions_angstrom": {"B": [[2.56, 3.38, 7.55], [3.97, 1.4, 7.8], [0.78, 1.58, 8.07], [3.13, 5.16, 5.7], [4.73, 5.45, 6.16], [2.32, 2.86, 5.3], [7.17, 2.54, 7.96], [5.4, 4.17, 2.16], [2.17, 0.48, 1.7], [4.68, 3.52, 0.14], [4.88, 7.42, 4.64], [7.11, 7.39, 8.6], [7.9, 8.02, 6.09], [8.52, 2.06, 5.93], [5.13, 6.69, 2.11], [6.5, 6.15, 7.57], [8.2, 0.54, 3.77], [4.14, 1.14, 5.57], [5.62, 5.83, 3.85], [6.41, 8.23, 3.5], [4.69, 3.55, 4.73], [8.38, 0.63, 1.05], [6.88, 3.61, 3.77], [2.02, 8.01, 0.2], [0.35, 4.25, 4.94], [1.78, 7.12, 6.35]], "C": [[1.07, 0.23, 3.96], [7.72, 3.69, 2.48], [1.32, 3.0, 1.98], [2.08, 6.21, 5.12], [8.28, 5.22, 0.79], [8.28, 5.05, 2.27], [6.62, 1.68, 1.98], [3.52, 8.61, 1.07], [3.6, 2.37, 2.56], [4.05, 7.33, 0.94], [1.03, 6.94, 2.42], [7.51, 5.23, 6.86], [2.66, 7.09, 7.66], [3.17, 5.24, 0.51], [4.95, 5.95, 7.59], [5.7, 0.76, 2.7], [0.1, 2.64, 2.69], [8.06, 1.36, 2.41], [1.78, 8.16, 2.91], [2.39, 1.97, 1.8], [4.17, 7.13, 8.0], [6.55, 3.18, 1.69], [1.93, 4.32, 2.52], [2.18, 5.62, 8.09], [3.01, 4.34, 1.57], [6.92, 4.08, 6.12], [5.58, 5.46, 1.17], [6.86, 5.82, 0.46], [4.6, 5.07, 0.08], [0.9, 5.58, 4.44], [2.96, 6.41, 1.34], [0.96, 5.45, 2.91], [4.09, 3.46, 1.7], [1.54, 6.85, 1.08], [4.46, 1.37, 3.25], [0.83, 5.95, 0.14]], "H": [[2.99, 0.78, 7.57], [1.37, 4.65, 6.58], [6.84, 1.09, 5.38], [4.61, 1.69, 1.09], [0.66, 1.35, 6.71], [1.24, 8.44, 4.92], [2.42, 4.1, 3.46], [5.73, 1.88, 6.73], [8.21, 4.79, 7.54], [5.67, 0.25, 6.9], [3.52, 6.07, 3.74], [0.01, 7.22, 2.53], [8.3, 4.2, 0.4], [7.65, 8.06, 3.77], [2.42, 6.89, 4.37], [7.6, 0.64, 7.83], [6.51, 1.3, 0.99], [4.61, 8.01, 7.61], [6.53, 4.28, 8.62], [0.35, 2.62, 3.72], [2.78, 7.89, 3.2], [3.19, 2.83, 3.42], [0.35, 6.56, 8.04], [5.84, 1.88, 4.58], [4.99, 3.51, 6.79], [7.68, 7.27, 5.2], [0.99, 3.26, 1.0], [3.04, 8.27, 4.76], [7.38, 5.31, 4.66], [0.08, 6.3, 4.53], [1.48, 1.23, 4.01], [8.14, 5.82, 6.21], [5.89, 8.3, 4.66], [5.34, 0.07, 1.97], [6.89, 2.49, 4.08], [7.38, 7.54, 1.86], [3.62, 7.87, 6.2], [5.33, 0.42, 0.37], [0.65, 8.21, 7.53], [6.46, 6.63, 5.68], [2.09, 0.94, 5.94], [3.76, 0.58, 3.44], [2.99, 6.2, 2.36], [2.67, 2.14, 0.77], [0.61, 3.48, 7.63], [7.58, 5.77, 2.65]], "N": [[5.6, 6.32, 5.28], [7.53, 4.33, 4.85], [7.94, 1.43, 8.4], [5.45, 4.03, 6.02], [6.89, 7.74, 7.24], [2.3, 4.73, 6.98], [1.14, 0.51, 0.36], [1.34, 2.88, 7.96], [0.62, 7.83, 6.6], [2.77, 1.61, 5.65], [4.84, 1.97, 4.54], [3.9, 8.28, 5.31], [4.44, 0.89, 0.49], [5.53, 4.33, 3.65], [6.29, 3.27, 0.18], [5.07, 1.11, 6.78], [7.57, 8.08, 1.02], [7.42, 2.84, 6.63], [3.85, 2.86, 7.78], [7.81, 0.86, 5.29], [0.88, 3.05, 5.38], [4.35, 6.58, 3.46], [3.27, 3.86, 4.96], [6.36, 6.88, 2.94]]}}, "density": {"method": "It's an input.", "g_per_cm3": 2.82}, "pressure": {"method": "The static pressure at that density, in r²SCAN+rVV10 by our DFT code.", "known_error": "It was within 1.5 GPa of VASP's in 19 films. It depends on the quench, and isn't a prediction of a deposited film's stress.", "caution": "Some of these results are doubtful; see the notes after them.", "gpa": 43.4, "notes_on_the_results": {"caution": ["At this density the quenched network is strongly compressed, so the values below aren't those of a film that is free of stress."]}}, "thermal_conductivity": {"method": "Calculated by the harmonic theory of Allen and Feldman, in r²SCAN+rVV10 without spin, by our plane-wave PAW DFT code. That relaxed the cell's atoms again at its volume, to 0.003 eV/Å, and found its force constants by perturbation theory, at 500 eV and the k-point (¼, ¼, ¼). They were interpolated to 4×4×4 wavevectors, with the long-ranged forces of the Born charges. A mode's diffusivity sums its couplings to the others by the heat flux, and we gave that sum's delta function a Gaussian's standard deviation of 2.7 meV, which is four spacings of the lower half of the modes. The modes have Bose–Einstein statistics, and the structure is frozen at every temperature. Anharmonicity, the long free paths of sound waves, any electrons' heat and a film's interfaces are left out.", "known_error": "It failed its check, and can read far too low. For 17 films of silicon nitride, silicon and carbon at room temperature, it gave a median 0.7 of the measured value, and 0.4 to 1.0 for eight in ten. It told them apart no better than one constant does. Hydrogenated silicon came out at a third of the measured value, and a bulk diamond-like carbon at under a tenth. Three carbon films read 0.8 to 1.5 at room temperature, and 0.4 to 0.9 at 100 K.", "cautions": ["Some of these results are doubtful; see the notes after them."], "at_300_k_w_per_m_k": 1.77, "along_x_y_and_z_at_300_k_w_per_m_k": [1.78, 1.79, 1.75], "by_temperature_w_per_m_k": {"100 K": 0.459, "150 K": 0.84, "200 K": 1.2, "250 K": 1.51, "300 K": 1.77, "400 K": 2.18, "500 K": 2.45, "600 K": 2.64}, "notes_on_the_results": {"cautions": ["In this cell, halving or doubling the Gaussian changes the value at 300 K by 15%.", "In this cell, halving or doubling the Gaussian changes the value at 100 K by 43%."]}}, "dielectric_response": {"method": "Perturbation theory in r²SCAN+rVV10 by our DFT code, on a shifted 2×2×2 mesh, with the ions' part from the harmonic modes at Γ. One soft mode can dominate that part in a cell.", "known_error": "These weren't checked against measurements, and defect levels in a quenched cell's gap can inflate them. In 16 cells the electronic constant was a median 7% above that of a method in VASP, and the static one 11%.", "electronic_dielectric_constant": 6.53, "static_dielectric_constant": 10.8, "mean_born_charges_e": {"B": 1.78, "C": -0.23, "H": 0.18, "N": -1.93}}, "run_times": ["r²SCAN+rVV10 relaxation, perturbation theory with a field and Allen–Feldman sums in our DFT code (132 atoms): 473 s on 16 vCPUs (AMD EPYC)."]}